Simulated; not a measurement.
{"step": "CCCCC* → CCC* + C2*", "face": "CoSi₂(111)", "about": "Part of a survey of atoms and small clusters of C, B, Si and P, some with N or O, which a precursor or co-reactant might leave in the thermal atomic layer deposition of CoSi2 on itself. The slab was cut from the crystal at rev-vdW-DF2's lattice (a = 5.349 Å), and is 10.7 Å thick, with its lowest 50% of atoms held and Si outermost. In rev-vdW-DF2 it had the lowest surface energy of 18 endings of 9 low-index faces that aren't polar, each in its smallest cell, at chemical potentials midway between those of the film's equilibria with its two neighbouring solids. In rev-vdW-DF2's tests of this slab with Cl, CO and an adatom, a finer k-mesh than the energies' moved an energy of adsorption by up to 0.02 eV (1.6%), a wider cell (where the site was the same) by 0.01 eV (1.2%), and more held layers by 0.09 eV (7.5%), where the percentages are of those energies' mean size.", "method": "Plane-wave PAW DFT in our DFT code. rev-vdW-DF2 made the structures and vibrations, from starts that learned potentials proposed, and r²SCAN+rVV10, optB88-vdW and RPBE are single points on those structures. optB88-vdW is close kin to rev-vdW-DF2, so their agreement shows little, and RPBE has no dispersion, so it binds large fragments too weakly. A star marks what is adsorbed. Each fragment is alone in its cell on a clean face, where a film that grows is crowded and rough. Energies are electronic, with no zero-point energy unless they say so. The slab is Co36Si72, with its lowest 54 atoms held, in a cell of 1.12 nm² by 25 Å, with a dipole correction. Its k-mesh is 2×2 shifted for structures and 3×3 shifted for energies, which are extrapolated from a Gaussian smearing of 0.2 eV. Each energy had a search for lower electronic states. rev-vdW-DF2's also tested for a magnet, and the other methods have spin only where it found one. Wavenumbers are with the slab held still, so by the reduced mass the stretch of a bond to one of its atoms is too low, by up to about half where that atom is much the lighter. Reactants and products are each at their lowest found, and apart, from runs that aren't among those timed here. Atoms count as bonded within 1.22 times the sum of their covalent radii plus 0.1 Å, and hollows of different stacking aren't told apart.", "search": "The learned potential PET-MAD began 18 scans and 40 guesses with the bonds half made, and refined the lowest, which it also tried at 24 other places. Another learned potential climbed from 32 copies of the lowest tops. DFT tried 3 of the lowest paths, and a lower one may exist. Moves between sites and conformers are taken to be faster than the step. One calculator jumped between all these structures, which is the likely cause of any warning on its trajectory's energy.", "known_errors": ["Against 15 barriers of small molecules on Ru, Rh, Ir and NiAl, derived from measurements (three are those of functionals that match molecular beams, one of them RPBE), the mean absolute error was 0.41 eV (46% of the mean size) in rev-vdW-DF2, 0.50 (55%) in r²SCAN+rVV10, 0.35 (39%) in optB88-vdW and 0.16 (18%) in RPBE. On average rev-vdW-DF2 put the 7 from the gas 0.56 eV (77%) too low, the 5 splittings on the surface 0.29 eV (31%) too low and the 3 recombinations 0.28 eV (22%) too high. In rev-vdW-DF2, 29 differences between them of over 0.2 eV (0.87 on average) were 58% off, and 86% had the right sign. So rev-vdW-DF2 missed our pass mark (0.2 eV and 25%, with differences under 50% off and 85% right in sign). RPBE met it. Trends between faces are barely tested. No measured case had a halogen, a precursor or a large ligand, or was on Mo or a silicide.", "No measured case had B, Si, P, a bare cluster or a C–C scission, and the error in an energy of formation grows with each atom.", "A random 162 steps were searched again on PET-MAD alone, about three times as hard and from another seed. In rev-vdW-DF2 its top was over 0.1 eV lower (about 14% of a typical barrier) in 24, and that much higher in 11. Only 10 of the lower ones were converged saddles that lead to the products, and those were at most 0.5 eV lower.", "As a test of the program alone, VASP made r²SCAN+rVV10 single points on the same structures for 1099 steps of smaller fragments without spin. Its barriers differed from our DFT code's by a mean 0.004 eV (0.6% of their mean size), and by at most 0.03."], "outcome": "The top is a saddle that was converged on DFT's forces, with a negative curvature along its mode. DFT relaxations from its two sides gave the structures before and after it. Those could stop at 0.05 eV/Å, so either may be a shelf and no true minimum.", "top_above_the_reactants_eV": {"rev-vdW-DF2": 1.6, "r²SCAN+rVV10": 1.64, "optB88-vdW": 1.51, "RPBE": 1.49, "range": "0.15 eV, 10% of their mean size (0.13 eV without RPBE)"}, "reaction_energy_eV": {"rev-vdW-DF2": 0.82, "r²SCAN+rVV10": 0.64, "optB88-vdW": 0.85, "RPBE": 0.85, "range": "0.21 eV, 27% of their mean size (0.21 eV without RPBE)", "signs": "agree"}, "rates": {"about": "By transition-state theory, at kT/h over the highest in free energy of the top and the two sides, with no tunnelling, diffusion or count of equivalent paths. Where two fragments meet, a constant is per site, and is to be multiplied by both coverages. The adsorbate's atoms vibrate harmonically on a rigid slab, with imaginary modes and those under 50 cm⁻¹ raised to that, which understates the entropy of what is loosely bound.", "°C": [200, 300, 400], "forward": {"rev-vdW-DF2_zero_point_change_to_the_top_eV": -0.05, "rev-vdW-DF2_prefactor_over_the_top_at_300_°C_per_s": "1.7e+13", "log10_rate_constant_per_s": {"rev-vdW-DF2": [-3.4, -0.5, 1.6], "r²SCAN+rVV10": [-3.9, -0.8, 1.3], "optB88-vdW": [-2.5, 0.3, 2.3], "RPBE": [-2.3, 0.5, 2.5], "range": [1.6, 1.3, 1.2], "range_without_RPBE": [1.4, 1.1, 1.0]}}, "backward": {"rev-vdW-DF2_zero_point_change_to_the_top_eV": -0.01, "rev-vdW-DF2_prefactor_over_the_top_at_300_°C_per_s": "7.7e+12", "log10_rate_constant_per_s": {"rev-vdW-DF2": [4.6, 6.1, 7.1], "r²SCAN+rVV10": [2.2, 4.1, 5.4], "optB88-vdW": [5.9, 7.1, 8.0], "RPBE": [6.2, 7.4, 8.2], "range": [4.0, 3.3, 2.8], "range_without_RPBE": [3.7, 3.0, 2.6]}}}, "in_rev-vdW-DF2": {"apart": {"CCCCC*": "C to 1 Co and 1 Si (×2); C to 1 Si; C to 1 Co and 2 Si (×2)", "C2*": "C to 1 Co and 1 Si (×2)", "CCC*": "C to 2 Co and 2 Si; C to 1 Co and 2 Si (×2)"}, "along_the_path": {"before": {"eV_against_the_top_on_the_structures_mesh": -1.57, "parting_C3–C4_Å": 1.47, "bonded": "C to 1 Co and 1 Si (×2); C to 1 Si; C to 1 Co and 2 Si (×2)"}, "top": {"eV_against_the_top_on_the_structures_mesh": 0.0, "parting_C3–C4_Å": 2.21, "bonded": "C to 1 Co and 2 Si (×2); C to 1 Co; C to 1 Co and 1 Si (×2)"}, "after": {"eV_against_the_top_on_the_structures_mesh": -0.26, "parting_C3–C4_Å": 3.06, "bonded": "C to 1 Co and 2 Si (×2); C to 1 Co; C to 1 Co and 1 Si (×2)"}}, "at_the_top": {"bonds_to_the_slab_Å": {"C1–Si(s)": [1.96, 1.98], "C1–Co(s)": [2.05], "C2–Co(s)": [2.04], "C3–Si(s)": [1.83], "C3–Co(s)": [2.28], "C4–Si(s)": [1.88], "C4–Co(s)": [2.0], "C5–Si(s)": [1.87, 1.9], "C5–Co(s)": [2.06]}, "own_bonds_Å": {"C1–C2": 1.36, "C2–C3": 1.28, "C4–C5": 1.39}, "bader_charge_e": -4.3, "bader_charges_e": {"C1": -1.14, "C2": -0.36, "C3": -0.67, "C4": -0.79, "C5": -1.34}, "work_function_eV": {"clean": 5.15, "with_it": 4.97}, "d_band_centre_of_the_bonded_atoms_when_clean_eV": -1.26, "largest_move_of_a_slab_atom_Å": 1.48, "wavenumbers_cm-1": "281i 273 281 340 404 425 464 493 512 532 567 715 1196 1259 1748", "structure_Å": "C1 0.00 0.00 0.99; C2 -0.96 -0.75 1.60; C3 -1.88 -1.65 1.59; C4 -2.07 -3.81 1.16; C5 -3.45 -3.74 1.14; Co(s) -1.31 -0.73 -0.41; Si(s) -0.50 1.72 0.19; Si(s) 1.24 -1.27 0.12; Si(s) -3.59 -1.85 0.98; Co(s) -2.62 -3.47 -0.73; Si(s) -0.67 -4.63 0.21; Si(s) -4.58 -4.76 0.06"}}, "notes_on_the_results": {"doubts": ["CCCCC* moves an atom of the slab by 1.28 Å, so it doesn't simply lie on the face as that was cut.", "CCC* moves an atom of the slab by 1.05 Å, so it doesn't simply lie on the face as that was cut.", "The top moves an atom of the slab by 1.48 Å, so it doesn't simply lie on the face as that was cut."]}, "run_times": ["a search for a fragment's poses with the learned potential PET-MAD (113 atoms): 705 s on 16 vCPUs (AMD EPYC).", "a search for a step's saddles with the learned potential PET-MAD (113 atoms): 916 s on 16 vCPUs (Intel Xeon).", "rev-vdW-DF2 search for a saddle and its ends in our DFT code, with the learned potential PET-MAD choosing the steps, 2 runs (113 atoms): 455 to 2,114 s each on 16 vCPUs (Intel Xeon).", "rev-vdW-DF2 relaxation of a slab in our DFT code (108 atoms): 32 s on 16 vCPUs (AMD EPYC).", "rev-vdW-DF2 single point on a slab in our DFT code, with a search for lower electronic states, 3 runs (108 to 113 atoms): 21 to 331 s each on 16 vCPUs (AMD EPYC).", "r²SCAN+rVV10 single point on a slab in our DFT code, with a search for lower electronic states, 2 runs (108 to 113 atoms): 135 to 166 s each on 16 vCPUs (AMD EPYC).", "optB88-vdW single point on a slab in our DFT code, with a search for lower electronic states, 2 runs (108 to 113 atoms): 38 to 57 s each on 16 vCPUs (AMD EPYC).", "RPBE single point on a slab in our DFT code, with a search for lower electronic states, 2 runs (108 to 113 atoms): 31 to 38 s each on 16 vCPUs (AMD EPYC).", "searches for saddles and their ends with a learned potential, and not DFT (113 atoms): 15 s on one shared H100.", "rev-vdW-DF2 force constants of an adsorbate by finite differences in our DFT code (113 atoms): 974 s on 16 vCPUs (Intel Xeon)."]}